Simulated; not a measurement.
{"formula": "Zr3Rh2AuAl3", "space_group": "P-62m", "property": "Bader charges", "method": {"name": "r²SCAN, with Bader's analysis of the density", "program": "our DFT code", "known_error": "In our tests on over 100 crystals, our DFT code's and VASP's mean charges of an element differed by 0.01 e in the median, and by about 0.3 e at most, in perchlorates, where our DFT code's match a calculation with all the electrons."}, "notes": ["A Bader charge is not an oxidation state: in a salt it's usually smaller, and in an alloy it also counts how the atoms share the space.", "Our own script averages the atoms' charges, and gives any maximum of the density on a bond between two like atoms of a non-metal or metalloid to those atoms.", "Electrons between the atoms, as in an electride, count as an atom's unless the density has a maximum there.", "The values leave out spin–orbit coupling."], "values": {"mean_charges_e": {"Zr": 1.6, "Rh": -2.5, "Au": -3.06, "Al": 1.08}, "mean_basin_volumes_Å3": {"Zr": 14.2, "Rh": 26.3, "Au": 30.6, "Al": 11.0}}, "structure": {"cell": {"a": 7.274, "c": 3.464}, "sites": [["Zr", "3f", 0.4034, 0, 0], ["Rh", "2d", "1/3", "2/3", 0.5], ["Au", "1a", 0, 0, 0], ["Al", "3g", 0.7306, 0, 0.5]], "relaxed_in": "r²SCAN", "starting_structure": "a calculated one from the Open Quantum Materials Database"}, "ground_state": {"method": "r²SCAN", "program": "our DFT code", "energy_above_hull_meV_per_atom": 43, "magnetic_order": "none"}, "run_times": {"this_property": ["Our DFT code, r²SCAN single point with Bader charges (9 atoms, 686 k-points): 33 s on 4 vCPUs (AMD EPYC)."]}}